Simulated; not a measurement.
{"material": "amorphous SiO₂/largely crystalline HfO₂ with an oxide layer of 75% W and 25% Nb", "family": "dipole layers between amorphous silica and largely crystalline hafnia", "design": {"dopant": "W", "codopant": "Nb", "share": 25}, "added_cations_1e14_per_cm2": {"Nb": 1.81, "W": 5.44}, "method": "Learned potentials made this structure. NEP89 quenched the two films, and PET-MAD relaxed them, and then, with every mass set to 25 u, melted the middle of the stack at 5000 K, held it at 3200 K for 4.5 ps, cooled it to 1400 K in 9 ps and then to 100 K, and relaxed it. r²SCAN at 500 eV (PAW, Γ point, dipole correction) then relaxed it for up to 12 steps, towards 0.12 eV/Å. Atoms tagged 0 stayed where the potentials put them, and those tagged 2 moved as one body. The undoped stacks' and crystalline oxides' values were calculated beforehand in the DFT code, with the same PAW files. A threshold shift is the vacuum step of a blank, which is the same stack with a layer of HfO₂, less this stack's.", "check_against_measurements": "This method missed its check: for six elements, differences between mean shifts were 0.32 V off, where 0.25 was allowed and predicting no change gives 0.44. That supports a large change's direction, and not its size. The other quantities are unchecked. No measured shift was compared for Nb. No measured shift was compared for W.", "limits": "There is no silicon channel, gate metal or fixed charge, and the layer was put at the interface by hand. The potentials have no explicit long-range electrostatics. PET-MAD's energies favour large dipoles more than r²SCAN's do, so it probably exaggerates differences between layers. The slab's free faces can set its gap. The melt's height is fixed by an assumed volume for each oxide, which the added thickness mostly repeats.", "note": "This is one small glass. Its step scatters from glass to glass by 0.6 to 1.2 V, depending on the layer, so only the mean of many is a prediction. A state's shares are as the DFT code divides it among the atoms, and another division would give other shares.", "zero_of_the_shifts": "The blank only adds HfO₂ to HfO₂, which should shift nothing, yet its vacuum step lies 0.26 ± 0.05 V from that of the stack with no layer, for an unknown cause. So the zero of these shifts is unsure by about that much, and those from the blank were mostly more negative than the measured ones. This layer's mean shift is negative from the blank and positive from the stack with no layer, so the calculation doesn't show which way it moves a threshold.", "threshold_shift_of_all_cells_V": {"mean": -0.154, "standard_error": 0.077, "cells": 127, "mean_from_the_stack_with_no_layer": 0.11}, "r2SCAN": {"vacuum_step_hafnia_less_silica_eV": 0.207, "slab_gap_eV": 1.944, "highest_filled_state_shares": {"Si": 0.0, "O": 0.96, "Hf": 0.04, "W": 0.0, "Nb": 0.0}, "lowest_empty_state_shares": {"Si": 0.01, "O": 0.36, "Hf": 0.07, "W": 0.54, "Nb": 0.03}, "threshold_shift_V": -1.813, "largest_force_left_eV_per_angstrom": 0.07, "dopants": {"Nb": {"effective_coordination_number": 3.82, "oxygen_bond_angstrom": 1.873, "share_of_its_oxygens_on_Si": 0.22, "share_of_its_oxygens_on_Hf": 0.44}, "W": {"effective_coordination_number": 4.66, "oxygen_bond_angstrom": 1.854, "share_of_its_oxygens_on_Si": 0.14, "share_of_its_oxygens_on_Hf": 0.72}}, "Si_O_Si_bridges": 43, "oxygens_on_one_Si": 10, "O_O_bonds": 0}, "structure_from_the_learned_potentials": {"cell_angstrom": [10.5, 10.5, 31.0], "elements": "Si Si O O Si O O Si O Si Si Si O O O O Si Si O O O O Si O O O O O Si O Si O O O O O Si O Si O Si O O O O O O O O O Si O Si Si Si Si O Si O O O O O Si Si O O O O O O Si O Hf O Hf O O O O O O O O O Hf O Hf Hf O O O O O O Hf Hf O Hf Hf O O O O O O Hf Hf O Hf Hf Hf O O Hf O Hf O O Hf O Hf O O Hf Hf O Hf O O O O O O Hf O O O O Hf O Hf O O O O O O W O O O O O O O W O O O O W W Nb W O O O O O Nb O O O W", "tags": "0110000100011010001011010101101001010110101110000001011100011110110101012221211111212112122112121111211222211121222122222222121122211122112211111111111111111111111111111111111", "positions_angstrom": [[4.136, 7.156, 6.549], [4.383, 0.192, 12.876], [8.173, 1.681, 11.31], [8.192, 3.64, 8.867], [0.783, 10.255, 6.201], [3.46, 0.611, 9.233], [5.888, 6.121, 8.767], [1.259, 7.303, 14.288], [10.328, 5.417, 8.146], [1.398, 2.364, 6.694], [1.23, 7.497, 6.12], [5.81, 8.065, 11.728], [9.38, 9.613, 11.284], [1.045, 3.868, 6.27], [2.561, 2.699, 10.278], [9.166, 0.664, 9.066], [3.33, 0.616, 7.625], [4.938, 7.411, 9.164], [1.794, 8.695, 14.817], [4.761, 0.127, 7.086], [3.011, 3.0, 13.205], [6.156, 6.88, 12.757], [5.347, 4.935, 7.745], [3.124, 0.471, 11.842], [4.253, 4.158, 8.654], [5.28, 9.431, 12.412], [7.31, 9.97, 7.302], [1.1, 6.695, 10.265], [8.784, 8.158, 10.79], [4.71, 5.647, 6.43], [8.598, 3.086, 10.413], [0.608, 2.029, 8.075], [0.932, 1.259, 5.565], [1.068, 0.561, 10.245], [3.703, 7.352, 8.108], [2.874, 5.113, 10.957], [5.804, 9.42, 7.37], [4.845, 3.48, 11.205], [9.229, 5.37, 12.262], [8.168, 1.87, 6.92], [0.027, 1.472, 9.432], [9.794, 10.191, 6.797], [8.237, 10.189, 13.399], [5.248, 1.562, 12.905], [1.873, 6.825, 12.851], [0.265, 6.257, 5.676], [1.03, 7.616, 7.749], [5.348, 8.243, 6.302], [2.071, 10.156, 7.219], [5.714, 8.797, 8.874], [7.937, 3.423, 7.294], [10.184, 2.784, 10.304], [8.584, 0.428, 7.544], [2.585, 1.082, 10.46], [3.66, 3.903, 10.188], [1.58, 5.866, 11.563], [6.418, 3.913, 7.117], [10.377, 4.962, 6.583], [2.784, 7.264, 5.692], [4.642, 7.479, 10.742], [9.103, 6.923, 11.814], [8.338, 4.378, 11.338], [8.645, 5.224, 13.768], [0.256, 6.779, 8.914], [4.606, 3.054, 12.781], [7.182, 8.35, 10.903], [2.973, 2.084, 6.996], [9.418, 7.668, 9.37], [0.846, 8.879, 5.35], [0.321, 4.933, 12.086], [8.918, 4.305, 6.339], [9.033, 0.503, 12.117], [3.572, 0.323, 25.586], [10.192, 7.321, 24.123], [6.058, 2.072, 23.823], [7.963, 2.29, 18.686], [6.055, 5.571, 23.83], [10.122, 2.18, 19.114], [4.055, 0.638, 17.005], [4.853, 0.552, 21.962], [8.594, 0.251, 18.135], [3.737, 10.478, 14.314], [0.806, 9.069, 23.83], [1.724, 1.242, 21.023], [0.804, 5.572, 23.836], [9.975, 2.096, 21.167], [5.56, 6.594, 17.714], [2.279, 2.072, 25.215], [1.2, 2.316, 13.733], [8.82, 3.82, 25.591], [8.781, 2.077, 23.627], [9.47, 5.584, 16.758], [4.895, 6.978, 21.934], [3.534, 2.078, 23.631], [2.64, 6.136, 17.805], [10.191, 3.821, 24.12], [0.62, 2.135, 17.33], [3.867, 0.481, 19.663], [9.224, 9.027, 21.534], [2.874, 4.172, 18.701], [6.056, 9.07, 23.827], [8.372, 7.782, 18.205], [0.318, 5.833, 19.156], [3.532, 9.069, 23.634], [3.57, 3.821, 25.589], [8.778, 5.57, 23.634], [2.278, 5.57, 25.219], [0.562, 5.599, 21.128], [9.297, 9.523, 15.956], [1.946, 10.483, 19.397], [2.277, 9.07, 25.218], [5.714, 10.088, 20.416], [8.82, 0.324, 25.581], [8.819, 7.321, 25.593], [7.526, 9.07, 25.215], [10.035, 7.222, 21.873], [10.194, 0.322, 24.114], [6.379, 3.82, 25.64], [3.529, 5.57, 23.633], [7.528, 2.072, 25.211], [3.569, 7.32, 25.588], [4.944, 0.322, 24.116], [6.381, 0.323, 25.641], [1.129, 3.82, 25.647], [7.462, 5.938, 17.672], [7.526, 5.57, 25.218], [1.242, 6.153, 15.416], [3.567, 2.02, 21.362], [1.131, 0.322, 25.641], [1.129, 7.323, 25.65], [6.378, 7.322, 25.643], [10.124, 7.729, 14.025], [7.457, 9.286, 20.881], [10.264, 3.927, 21.906], [4.941, 3.821, 24.115], [8.78, 9.067, 23.632], [2.19, 4.224, 20.666], [4.152, 3.453, 17.291], [0.806, 2.073, 23.827], [4.941, 7.319, 24.117], [9.972, 0.281, 22.023], [2.65, 10.114, 15.878], [7.658, 4.356, 18.72], [1.003, 10.465, 17.547], [7.919, 2.612, 14.331], [4.082, 5.775, 19.713], [0.454, 7.82, 17.344], [5.456, 4.124, 13.641], [8.729, 8.775, 14.5], [7.2, 4.933, 15.842], [1.482, 1.389, 15.44], [5.165, 8.504, 19.346], [6.244, 1.083, 19.243], [0.003, 3.586, 14.624], [3.72, 8.523, 16.819], [4.353, 2.932, 19.667], [3.992, 7.558, 18.279], [4.66, 6.383, 15.068], [2.655, 8.542, 19.214], [4.477, 3.954, 21.977], [9.128, 2.831, 16.762], [8.727, 3.804, 15.204], [0.664, 6.048, 17.279], [9.555, 9.222, 18.085], [3.782, 5.672, 21.522], [7.419, 7.72, 14.97], [8.132, 2.169, 20.651], [10.369, 1.163, 12.784], [2.221, 6.609, 21.617], [1.225, 4.094, 17.336], [6.059, 5.787, 14.322], [10.432, 9.373, 19.789], [2.211, 2.055, 18.492], [6.378, 2.261, 17.229], [4.813, 1.906, 18.039]]}, "structure_after_r2SCAN": {"cell_angstrom": [10.5, 10.5, 31.0], "elements": "Si Si O O Si O O Si O Si Si Si O O O O Si Si O O O O Si O O O O O Si O Si O O O O O Si O Si O Si O O O O O O O O O Si O Si Si Si Si O Si O O O O O Si Si O O O O O O Si O Hf O Hf O O O O O O O O O Hf O Hf Hf O O O O O O Hf Hf O Hf Hf O O O O O O Hf Hf O Hf Hf Hf O O Hf O Hf O O Hf O Hf O O Hf Hf O Hf O O O O O O Hf O O O O Hf O Hf O O O O O O W O O O O O O O W O O O O W W Nb W O O O O O Nb O O O W", "tags": "0110000100011010001011010101101001010110101110000001011100011110110101012221211111212112122112121111211222211121222122222222121122211122112211111111111111111111111111111111111", "positions_angstrom": [[4.136, 7.156, 6.549], [4.471, 0.29, 12.834], [8.239, 1.732, 11.329], [8.192, 3.64, 8.867], [0.783, 10.255, 6.201], [3.46, 0.611, 9.233], [5.888, 6.121, 8.767], [1.456, 7.419, 14.256], [10.328, 5.417, 8.146], [1.398, 2.364, 6.694], [1.23, 7.497, 6.12], [5.859, 8.118, 11.724], [9.415, 9.664, 11.271], [1.045, 3.868, 6.27], [2.61, 2.726, 10.296], [9.166, 0.664, 9.066], [3.33, 0.616, 7.625], [4.938, 7.411, 9.164], [2.002, 8.817, 14.762], [4.761, 0.127, 7.086], [3.135, 3.095, 13.2], [6.217, 7.027, 12.844], [5.347, 4.935, 7.745], [3.144, 0.547, 11.866], [4.253, 4.158, 8.654], [5.325, 9.53, 12.298], [7.31, 9.97, 7.302], [1.142, 6.75, 10.235], [8.823, 8.206, 10.787], [4.71, 5.647, 6.43], [8.641, 3.132, 10.423], [0.608, 2.029, 8.075], [0.932, 1.259, 5.565], [1.087, 0.589, 10.244], [3.703, 7.352, 8.108], [2.916, 5.168, 10.918], [5.804, 9.42, 7.37], [4.912, 3.587, 11.187], [9.317, 5.441, 12.252], [8.168, 1.87, 6.92], [0.027, 1.476, 9.433], [9.794, 10.191, 6.797], [8.335, 10.236, 13.419], [5.346, 1.651, 12.809], [2.008, 6.922, 12.796], [0.265, 6.257, 5.676], [1.03, 7.616, 7.749], [5.348, 8.243, 6.302], [2.071, 10.156, 7.219], [5.714, 8.797, 8.874], [7.937, 3.423, 7.294], [10.219, 2.816, 10.274], [8.584, 0.428, 7.544], [2.603, 1.114, 10.466], [3.693, 3.941, 10.196], [1.653, 5.95, 11.541], [6.418, 3.913, 7.117], [10.377, 4.962, 6.583], [2.784, 7.264, 5.692], [4.698, 7.476, 10.753], [9.155, 6.996, 11.826], [8.423, 4.449, 11.32], [8.789, 5.304, 13.764], [0.256, 6.779, 8.914], [4.718, 3.153, 12.766], [7.22, 8.372, 10.871], [2.973, 2.084, 6.996], [9.432, 7.683, 9.365], [0.846, 8.879, 5.35], [0.4, 5.022, 12.052], [8.918, 4.305, 6.339], [9.105, 0.549, 12.142], [4.02, 0.491, 25.522], [10.64, 7.489, 24.059], [6.506, 2.24, 23.758], [8.262, 2.465, 18.692], [6.504, 5.738, 23.766], [10.417, 2.352, 19.152], [4.346, 0.756, 16.944], [5.282, 0.725, 21.896], [8.993, 0.451, 18.08], [3.918, 10.588, 14.302], [1.255, 9.237, 23.766], [2.142, 1.395, 21.031], [1.253, 5.74, 23.772], [10.215, 2.275, 21.207], [5.884, 6.77, 17.632], [2.727, 2.24, 25.15], [1.35, 2.336, 13.725], [9.269, 3.988, 25.527], [9.23, 2.244, 23.563], [9.752, 5.702, 16.705], [5.34, 7.135, 21.844], [3.982, 2.246, 23.566], [2.918, 6.258, 17.752], [10.64, 3.989, 24.056], [0.897, 2.264, 17.364], [4.235, 0.637, 19.61], [9.605, 9.178, 21.494], [3.218, 4.302, 18.64], [6.505, 9.238, 23.763], [8.696, 7.961, 18.171], [0.607, 5.963, 19.124], [3.981, 9.237, 23.57], [4.018, 3.989, 25.525], [9.227, 5.738, 23.57], [2.726, 5.738, 25.155], [0.958, 5.763, 21.098], [9.56, 9.622, 15.918], [2.308, 10.654, 19.422], [2.726, 9.238, 25.154], [6.088, 10.224, 20.353], [9.269, 0.492, 25.517], [9.267, 7.489, 25.529], [7.975, 9.237, 25.151], [10.461, 7.392, 21.816], [10.643, 0.489, 24.05], [6.828, 3.988, 25.576], [3.977, 5.738, 23.569], [7.977, 2.24, 25.147], [4.017, 7.488, 25.524], [5.393, 0.49, 24.052], [6.83, 0.491, 25.576], [1.577, 3.987, 25.582], [7.779, 6.114, 17.647], [7.975, 5.738, 25.154], [1.497, 6.266, 15.371], [3.971, 2.18, 21.328], [1.58, 0.49, 25.577], [1.577, 7.491, 25.586], [6.827, 7.49, 25.579], [10.317, 7.831, 13.984], [7.847, 9.453, 20.811], [10.667, 4.099, 21.866], [5.389, 3.989, 24.051], [9.229, 9.235, 23.568], [2.582, 4.404, 20.599], [4.418, 3.531, 17.189], [1.255, 2.241, 23.763], [5.39, 7.487, 24.053], [10.363, 0.432, 21.954], [2.883, 10.186, 15.901], [7.942, 4.523, 18.677], [1.347, 10.581, 17.553], [8.081, 2.721, 14.424], [4.444, 5.962, 19.626], [0.752, 7.942, 17.301], [5.602, 4.206, 13.616], [8.918, 8.844, 14.512], [7.411, 5.057, 15.849], [1.667, 1.482, 15.437], [5.511, 8.68, 19.233], [6.602, 1.202, 19.177], [0.17, 3.659, 14.53], [3.995, 8.629, 16.758], [4.721, 3.076, 19.577], [4.314, 7.696, 18.248], [4.785, 6.384, 15.132], [3.005, 8.679, 19.186], [4.869, 4.126, 21.894], [9.421, 2.984, 16.77], [8.94, 3.927, 15.234], [0.961, 6.167, 17.261], [9.902, 9.385, 18.059], [4.197, 5.85, 21.457], [7.648, 7.77, 15.043], [8.389, 2.387, 20.662], [10.449, 1.207, 12.787], [2.635, 6.774, 21.57], [1.523, 4.205, 17.31], [6.189, 5.849, 14.368], [10.784, 9.518, 19.75], [2.502, 2.182, 18.5], [6.694, 2.391, 17.166], [5.134, 2.024, 17.963]]}, "run_times": ["melt and quench of 2 cells with the learned potential PET-MAD, 64 runs (175 atoms): 2,221 to 6,387 s each on 4 vCPUs (AMD EPYC, Intel Xeon).", "r²SCAN relaxation, 128 runs (175 atoms): 112 to 1,471 s each on 16 vCPUs (AMD EPYC, Intel Xeon).", "HSE06 single point, 4 runs (175 atoms): 628 to 1,194 s each on 16 vCPUs (AMD EPYC, Intel Xeon)."]}